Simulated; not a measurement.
{"formula": "Sb2S3", "space_group": "P2_1/m", "property": "large polarons", "method": {"name": "r²SCAN+rVV10, by Fröhlich's model and Feynman's solution of it, from the band masses, the Born charges and the vibrations at Γ, with the response to a field in r²SCAN", "program": "dft", "known_error": "In our tests on six simple semiconductors and halides, the electrons' coupling lay within 20% of the value that follows from measurements in five (listed by Devreese, arXiv:cond-mat/0004497) and was half of it in CuCl (whose measured phonon we took from memory), and holes, edges of d or f bands and compounds of Pb, Bi or Po weren't tested."}, "notes": ["The values leave out spin–orbit coupling.", "The remaining notes are on the crystal's structure and ground state.", "Without spin–orbit coupling, a narrow gap in r²SCAN+rVV10 of a compound of Sb, Te, Hg or Tl can be too wide as well as too narrow."], "caution": "Some of these results are doubtful; see the notes after them.", "values": {"electron_frohlich_coupling": null, "electron_polaron_binding_meV": null, "electron_polaron_mass_m_e": null, "hole_frohlich_coupling": null, "hole_polaron_binding_meV": null, "hole_polaron_mass_m_e": null, "mean_longitudinal_polar_phonon_meV": null}, "structure": {"cell": {"a": 7.884, "b": 3.828, "c": 8.368, "beta": 93.94}, "sites": [["Sb", "2e", 0.0416, 0.25, 0.199], ["Sb", "2e", 0.597, 0.25, 0.3232], ["S", "2e", 0.1519, 0.25, 0.6528], ["S", "2e", 0.6405, 0.25, 0.6173], ["S", "2e", 0.8145, 0.25, 0.975]], "relaxed_in": "r²SCAN+rVV10", "starting_structure": "a calculated one from the Alexandria database"}, "ground_state": {"method": "r²SCAN+rVV10", "program": "dft", "energy_above_hull_meV_per_atom": 56, "magnetic_order": "none"}, "notes_on_the_results": {"notes": ["A vibration at Γ is imaginary, at 100i cm⁻¹, so the crystal would distort. That vibration's kinetic energy is 73% S and 27% Sb. The model can't be solved with that vibration. ε∞, which doesn't depend on the vibrations, is 13.35.", "The remaining notes are on the crystal's structure and ground state.", "The crystal lies 56 meV per atom above another structure of this formula, one from the Materials Project in space group Pnma, whose strongest bonds, judged by their lengths, form chains."]}, "run_times": {"this_property": ["r²SCAN+rVV10 finite-difference Γ-point phonons with their ground state (10 atoms, 90 k-points): 72 s on 16 vCPUs (AMD EPYC).", "r²SCAN DFPT permittivity and Born charges with their ground state (10 atoms, 90 k-points, 432-point k-mesh for the density and further k-points of its own for the field's response): 63 s on 16 vCPUs (AMD EPYC).", "r²SCAN+rVV10 single point with band energies, 2 runs (10 atoms, 36 k-points): 11 s (bands at 197 k-points) and 13 s (bands at 393 k-points) on 16 vCPUs (AMD EPYC).", "r²SCAN+rVV10 single point with band energies, 7 runs (10 atoms, 36 k-points): from 7 s (bands at 1 k-point) to 10 s (bands at 20 k-points) on 4 vCPUs (AMD EPYC), summing to 60 s.", "Together these used 46 vCPU-minutes."]}}